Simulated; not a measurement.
{"formula": "As2Se3", "space_group": "C2/m", "property": "doping limits", "method": {"name": "r²SCAN+rVV10 supercells of the charged native defects, at one k-point, corrected for their size, and set against HSE06's band edges, with the energies of some that come near setting a limit from a larger supercell of 100 atoms", "program": "VASP 6.6.1, with our DFT code for the band edges and the permittivity, and pydefect 0.10.1 for the correction", "known_error": "Where two crystals' limits differed by 0.75 eV or more, the one with the lower value had reached the higher measured carrier density in 26 of 26 p-type pairs, mostly against three oxides, and 36 of 47 n-type ones, and in wide gaps the limits can be too hopeful by 0.7 eV or more."}, "notes": ["The limits are from vacancies of As and Se; interstitial As and Se; the antisites Se on As and As on Se. Net charges are in brackets, with any spin. With its electrons paired, each is taken at its usual charges. Unpaired electrons are tried where one of those states has a level for them. A listed state needn't be the defect's stable one anywhere in the gap, and at a high charge may include carriers that the host traps beside it. The supercell has 50 atoms, and its images lie 9.5 Å apart. There, at one mean-value k-point, away from Γ, VASP relaxed 46 defect structures with PBEsol, and then, with r²SCAN+rVV10, each defect's best at each charge that it held. A relaxation stops, often at its first step in the second functional, once it is predicted to gain under 4 meV more in the first or 8 meV in the second, and that gain is counted. One that runs out of steps may have up to 50 meV left. The size correction (after Kumagai and Oba) uses a static permittivity of 13 to 99 by axis.", "A limit is the Fermi level at which the first of these native defects costs nothing, and says nothing of whether a dopant dissolves or is shallow.", "The remaining notes are on the crystal's structure and ground state.", "The measured crystal that matches it was made under high pressure, and may be only metastable at normal pressure.", "A real form can lie above another if it is made at high pressure or temperature. DFT can also misrank two forms, as r²SCAN puts rutile above anatase, and hcp Co above bcc."], "caution": "The crystal's structure or ground state is in some doubt; see the notes after the results.", "values": {"host_band_gap_eV": 1.06, "p_type_limit_above_valence_band_eV": -0.17, "n_type_limit_below_conduction_band_eV": 0.29, "growth_for_these_limits": "the best for each doping"}, "structure": {"cell": {"a": 13.679, "b": 3.734, "c": 9.503, "beta": 94.74}, "sites": [["As", "4i", 0.1154, 0, 0.4328], ["As", "4i", 0.2955, 0, 0.8623], ["Se", "4i", 0.1309, 0, 0.9661], ["Se", "4i", 0.2728, 0, 0.3346], ["Se", "4i", 0.4665, 0, 0.7111]], "relaxed_in": "r²SCAN+rVV10", "starting_structure": "a measured one from the Crystallography Open Database"}, "ground_state": {"method": "r²SCAN+rVV10", "program": "our DFT code", "energy_above_hull_meV_per_atom": 14, "magnetic_order": "none"}, "notes_on_the_results": {"notes": ["Aligned by the mean electrostatic potential, HSE06's valence-band top lies 0.13 eV below r²SCAN+rVV10's, and its conduction-band bottom 0.18 eV above r²SCAN+rVV10's, whose gap is 0.75 eV with the supercell's settings. The chemical potentials are bounded by the crystal's competing phases, calculated in our DFT code with r²SCAN+rVV10 at 0 K. Any lower form of its own formula is ignored.", "With r²SCAN+rVV10, VASP also relaxed the defects that come within 0.2 eV of setting a limit in a larger supercell, of 100 atoms whose images lie 13.7 Å apart, and corrected them likewise. That changed their energies by +0.10 eV for the Se vacancy (2+), +0.83 eV for interstitial As (5+), +0.63 eV for interstitial As (4+, spin 1/2), +0.38 eV for interstitial As (3+), +0.06 eV for Se on As (+), +0.26 eV for the As vacancy (3−) and +0.06 eV for As on Se (−). The results include those changes, while the structures and the other defects' energies are the first cell's. The first cell alone gave a p-type limit of −0.12 eV and an n-type limit of 0.37 eV. In our tests, doubling the cell once more moved such defects' pinning levels by 0.03 eV on average, either way, and by 0.16 at most.", "p-type limit: −0.17 eV, counted from the valence-band top into the gap, and so inside the band. Only with the Fermi level there would the Se vacancy (2+) cost nothing. By HSE06's edges that is too near the edge to tell whether p-type doping is hindered. This is in the growth that favours p-type doping most, with chemical potentials, counted from the elements at 0 K, of −0.31 eV for As and 0.00 eV for Se, in equilibrium with elemental Se.", "In that growth, with the Fermi level at the valence-band top, the formation energies, in the order in which the donors would pin it, are 0.34 eV for the Se vacancy (2+), 0.93 eV for interstitial As (3+), 1.55 eV for interstitial As (5+), 1.31 eV for interstitial As (4+, spin 1/2), 0.36 eV for Se on As (+) and 1.32 eV for interstitial As (2+, spin 1/2). Where a defect costs more at a greater charge, by these energies it never takes that charge with the Fermi level in the gap. Around the Se vacancy (2+), its 3 nearest As (at first 2.52 to 2.84 Å away) move by up to 0.6 Å outwards and 0.2 Å inwards.", "n-type limit: 0.29 eV, counted from the conduction-band bottom into the gap. With the Fermi level there, the As vacancy (3−) costs nothing. By HSE06's edges that is too near the edge to tell whether n-type doping is hindered. This is in the growth that favours n-type doping most, with chemical potentials, counted from the elements at 0 K, of −0.04 eV for As and −0.18 eV for Se, in equilibrium with solid As₄Se₄ from the Materials Project.", "In that growth, with the Fermi level at the conduction-band bottom, the formation energies, in the order in which the acceptors would pin it, are −0.86 eV for the As vacancy (3−), −0.16 eV for As on Se (−), −0.06 eV for the Se vacancy (2−) and 0.74 eV for interstitial Se (2−). Around the As vacancy (3−), its 3 nearest Se (at first 2.42 to 2.52 Å away) move by up to 0.1 Å outwards and 0.1 Å inwards.", "Interstitial Se (−) is left out, since it doesn't hold that charge here, and gives electrons to the conduction band or to distant atoms. Whether a defect holds a charge was tested only in PBEsol or r²SCAN, so a state that is left out might be held with the Fermi level between r²SCAN's band edge and HSE06's. A hole or an electron in a wide orbital that is made of a band's own states is taken to move with that band's edge from r²SCAN to HSE06. The formation energies above include that change, which is 0.26 eV for interstitial As (5+) and 0.13 eV for interstitial As (4+, spin 1/2).", "The remaining notes are on the crystal's structure and ground state.", "The crystal lies 14 meV per atom above another structure of this formula, a measured one (COD 9011471) in space group P2_1/c, whose strongest bonds, judged by their lengths, form layers.", "At its size, the gap in r²SCAN+rVV10 is typically 20 to 40% too narrow, by our tests, and can be under half the real one."]}, "run_times": {"this_property": ["Our DFT code, r²SCAN single point, 2 runs (10 atoms): 6 s (40 k-points) and 14 s (160 k-points) on 4 vCPUs (AMD EPYC).", "Our DFT code, r²SCAN single point with band energies, 2 runs (10 atoms, 108 k-points): 7 s (bands at 67 k-points) and 11 s (bands at 157 k-points) on 16 vCPUs (AMD EPYC).", "Our DFT code, r²SCAN single point with band energies, 5 runs (10 atoms): from 9 s (108 k-points, bands at 10 k-points) to 18 s (108 k-points, bands at 55 k-points) on 4 vCPUs (AMD EPYC), summing to 65 s.", "Our DFT code, HSE06 single point with band energies (10 atoms, 81 k-points, bands at 13 k-points): 4.7 min on 16 vCPUs (AMD EPYC).", "Our DFT code, r²SCAN DFPT Γ-point phonons, permittivity and Born charges with their ground state (10 atoms, 108 k-points, 450-point k-mesh for the density and further k-points of its own for the field's response): 3.0 min on 16 vCPUs (AMD EPYC).", "pydefect, finite-size charge corrections, 63 runs: 2 to 4 s each on 4 vCPUs, summing to 2.8 min.", "Its runs, timed or not, include those on the perfect crystal, and any on an element, but not those behind its hull of competing phases."]}}